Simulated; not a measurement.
{"formula": "Rb2SrPbF6", "space_group": "Fm-3m", "property": "electric field gradients and quadrupole couplings", "method": {"name": "r²SCAN", "program": "dft", "known_error": "In our tests on 74 crystals, 83 quadrupole couplings of various elements lay typically 10% from the measured ones, and within 25% four times in five, though small ones can be far off."}, "notes": ["The gradients are for atoms at rest. Vzz is the tensor's principal value of largest size.", "Spin–orbit coupling is left out, which can move the gradients at and beside Pb. In our tests it moved some heavy elements' by next to nothing, and Bi's in Bi₂Se₃ by over half.", "The remaining notes are on the crystal's structure and ground state.", "Without spin–orbit coupling, the gap in r²SCAN of a halide of Tl or Pb is typically about 10% too narrow.", "With spin–orbit coupling a gap in r²SCAN is usually too narrow, so it needn't be nearer the real one than the gap without."], "structure": {"cell": {"a": 9.526}, "sites": [["Rb", "8c", 0.25, 0.25, 0.25], ["Sr", "4a", 0, 0, 0], ["Pb", "4b", 0.5, 0.5, 0.5], ["F", "24e", 0.2477, 0, 0]], "relaxed_in": "r²SCAN", "starting_structure": "a calculated one from the Alexandria database"}, "values": {"sites": {"Rb": {"Vzz_1e21_V_per_m2": 0.0}, "Sr": {"Vzz_1e21_V_per_m2": 0.0}, "Pb": {"Vzz_1e21_V_per_m2": 0.0}, "F": {"Vzz_1e21_V_per_m2": 0.84, "asymmetry": 0.0, "Vzz_axis": "along ⟨100⟩ (along its bonds to Pb and Sr)"}}}, "ground_state": {"method": "r²SCAN", "program": "dft", "energy_above_hull_meV_per_atom": 79, "magnetic_order": "none"}, "notes_on_the_results": {"notes": ["Among the atoms of F, Vzz lies along 3 different directions.", "By Löwdin's projections, F's p orbital along the axis of Vzz holds 1.85 electrons, and the two across it 1.92 each on average. These counts move charge from anions to cations, so they compare only between sites with like neighbours, and to about 0.03 electron. In our tests an imbalance of under 0.2 electron followed the gradient poorly."]}, "run_times": {"this_property": ["r²SCAN single point with electric field gradients (10 atoms, 6×6×6 k-mesh): 11 s on 4 vCPUs (Intel Xeon).", "r²SCAN single point (10 atoms, 6×6×6 k-mesh): 12 s on 4 vCPUs (Intel Xeon).", "Together these used 92 vCPU-seconds."]}}